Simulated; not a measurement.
{"formula": "BaNbO3", "space_group": "Pm-3m", "property": "a calculation that gave no result", "of": {"calculation": "a core-hole calculation", "settings": {"element": "O", "functional": "hse06"}}, "method": {"name": "a core-hole calculation in HSE06, for the crystal as relaxed in r²SCAN", "program": "dft"}, "structure": {"cell": {"a": 4.1}, "sites": [["Ba", "1a", 0, 0, 0], ["Nb", "1b", 0.5, 0.5, 0.5], ["O", "3c", 0, 0.5, 0.5]], "relaxed_in": "r²SCAN", "starting_structure": "a calculated one from the Materials Project"}, "ground_state": {"method": "r²SCAN", "program": "dft", "energy_above_hull_meV_per_atom": 0, "magnetic_order": "none"}, "notes_on_the_results": {"notes": ["The DFT code gave no binding energy, since with the hole the supercell's moments or occupations changed by more than it allows for a hole."]}, "run_times": {"this_calculation": ["HSE06 single point (5 atoms, 432 k-points): 23 s on 16 vCPUs (AMD EPYC).", "HSE06 ΔSCF core-level binding energy from a ground state and a spin-polarised core-hole run, with its final state rejected (40 atoms, 54 k-points): 21 min on 32 vCPUs (AMD EPYC).", "Together these used 11 vCPU-hours."]}}